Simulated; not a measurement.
{"formula": "V2Se3", "space_group": "P-1", "property": "electric field gradients and quadrupole couplings", "method": {"name": "r²SCAN", "program": "dft", "known_error": "In our tests on 74 crystals, none a known magnet or with a U, 83 quadrupole couplings lay typically 10% from the measured ones, but small ones can be far off, and in four salts with nearly degenerate d orbitals Fe's Mössbauer splittings were mostly 1.6 to 3 times too large."}, "notes": ["The gradients are for atoms at rest. Vzz is the tensor's principal value of largest size. A coupling is the size of eQVzz/h, for the isotope's tabulated quadrupole moment Q (Stone, IAEA, INDC(NDS)-0833, 2021). A site's number counts its element's sites in the structure's order.", "The gradients are those of the magnetic state, whose order, uneven filling of the orbitals or slight distortion can give a site a gradient or an asymmetry that the structure's symmetry forbids. Where it makes a site's atoms differ, the largest is given. An NQR line leaves out the hyperfine field of that order, which would split it.", "The remaining notes are on the crystal's structure and ground state.", "r²SCAN can choose the wrong magnetic order, or give one to a crystal that really has none."], "caution": "Some of these results are doubtful; see the notes after them.", "values": {"sites": {"V1": {"Vzz_1e21_V_per_m2": 2.27, "asymmetry": 0.4, "Vzz_axis": "at 52° to its shortest bond (to Se)", "isotope": "51V", "quadrupole_coupling_size_MHz": 2.86, "highest_NQR_line_MHz": 0.602}, "V2": {"Vzz_1e21_V_per_m2": 1.27, "asymmetry": 0.35, "Vzz_axis": "towards a neighbouring Se", "isotope": "51V", "quadrupole_coupling_size_MHz": 1.6, "highest_NQR_line_MHz": 0.339}, "V3": {"Vzz_1e21_V_per_m2": 2.94, "asymmetry": 0.27, "Vzz_axis": "towards a neighbouring Se", "isotope": "51V", "quadrupole_coupling_size_MHz": 3.7, "highest_NQR_line_MHz": 0.787}, "V4": {"Vzz_1e21_V_per_m2": 2.62, "asymmetry": 0.18, "Vzz_axis": "at 42° to its shortest bond (to Se)", "isotope": "51V", "quadrupole_coupling_size_MHz": 3.29, "highest_NQR_line_MHz": 0.703}, "Se1": {"Vzz_1e21_V_per_m2": -6.03, "asymmetry": 0.52}, "Se2": {"Vzz_1e21_V_per_m2": -4.33, "asymmetry": 0.81}, "Se3": {"Vzz_1e21_V_per_m2": -4.96, "asymmetry": 0.82}, "Se4": {"Vzz_1e21_V_per_m2": 3.8, "asymmetry": 0.6}, "Se5": {"Vzz_1e21_V_per_m2": -5.24, "asymmetry": 0.99}, "Se6": {"Vzz_1e21_V_per_m2": -3.4, "asymmetry": 0.99}}}, "structure": {"cell": {"a": 6.916, "b": 7.253, "c": 8.651, "alpha": 90.57, "beta": 104.54, "gamma": 104.71}, "sites": [["V", "2i", 0.0155, 0.2458, 0.0314], ["V", "2i", 0.3016, 0.5485, 0.3259], ["V", "2i", 0.3208, 0.1095, 0.3156], ["V", "2i", 0.3368, 0.3237, 0.8214], ["Se", "2i", 0.033, 0.2515, 0.3186], ["Se", "2i", 0.0572, 0.7703, 0.2811], ["Se", "2i", 0.2738, 0.5675, 0.0252], ["Se", "2i", 0.2783, 0.0674, 0.0203], ["Se", "2i", 0.3884, 0.5906, 0.6355], ["Se", "2i", 0.4241, 0.1147, 0.6292]], "relaxed_in": "r²SCAN", "starting_structure": "a guess, made by putting other elements into another crystal's structure, and relaxing or resizing it with learned potentials"}, "ground_state": {"method": "r²SCAN", "program": "dft", "energy_above_hull_meV_per_atom": 4, "magnetic_order": "ferromagnetic"}, "notes_on_the_results": {"notes": ["By Löwdin's projections, V1's d orbitals hold 3.74 electrons, and dxy + dx²−y² − (dxz + dyz)/2 − dz² is +0.15, with z along the axis of Vzz; V3's d orbitals hold 3.71 electrons, and dxy + dx²−y² − (dxz + dyz)/2 − dz² is +0.20, with z along the axis of Vzz; V4's d orbitals hold 3.73 electrons, and dxy + dx²−y² − (dxz + dyz)/2 − dz² is +0.22, with z along the axis of Vzz. These counts move charge from anions to cations, so they compare only between sites with like neighbours, and to about 0.03 electron. A positive imbalance makes Vzz more positive, but uneven p orbitals, which aren't counted, often outweigh it.", "Where the asymmetry is near 1, Vzz's sign and axis say little.", "The remaining notes are on the crystal's structure and ground state.", "Calculated moments can open a gap as narrow as this crystal's in one that is really a metal, as r²SCAN's do in TaSe₂, though a real gap may also be wider."]}, "run_times": {"this_property": ["r²SCAN single point with electric field gradients, 2 runs (20 atoms, spin-polarised): 2.6 min (245 k-points) and 7.0 min (486 k-points) on 16 vCPUs (AMD EPYC).", "r²SCAN single point (20 atoms, 288 k-points, spin-polarised): 4.6 min on 16 vCPUs (AMD EPYC).", "Together these used 3.8 vCPU-hours."]}}